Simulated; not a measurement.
{"formula": "InTaO4", "space_group": "P2/c", "property": "point defect", "of": {"defect": "interstitial O"}, "method": {"name": "HSE06 supercell at one k-point, with the atoms held where r²SCAN left them after a search in PBEsol, and corrected for its size", "program": "VASP 6.6.1, with our DFT code for the band gap and the permittivities, and pydefect 0.10.1 for the correction", "known_error": "This sort of defect wasn't checked systematically, but donors' levels deeper than 0.1 eV were 0.3 eV from measured ones on average, and anion vacancies' 0.5 eV."}, "notes": ["Charges from +2 to −2 were calculated, in a supercell of 96 atoms whose images lie 11.3 Å apart. There, at one mean-value k-point, away from Γ, VASP relaxed 16 defect structures with PBEsol, and then, with r²SCAN, the best at each charge that the defect held. A relaxation stops, often at its first step in the second functional, once it is predicted to gain under 4 meV more in the first or 8 meV in the second, and that gain is counted. One that runs out of steps may have up to 50 meV left. The size correction (after Kumagai and Oba) uses a static permittivity of 15 to 21 by axis.", "Each charge's spin was chosen in PBEsol, at a k-point that splits degenerate levels, so a higher one may be the true one. Only its likeliest places were calculated, so a lower one may have been missed. Only the nearest neighbours are listed, so longer bonds may be left out.", "The remaining notes are on the crystal's structure and ground state.", "In a wide-gap oxide of Ti, V, Nb, Ta, Mo or W, the gap in r²SCAN is typically 0 to 15% below the measured edge of absorption, by our tests."], "caution": "Some of these results are doubtful; see the notes after them.", "values": {"host_band_gap_eV": 5.3, "stable_charges": [2, 1, 0, -2], "transition_levels": [{"charges": "+2/+1", "above_valence_band_eV": 0.89, "below_conduction_band_eV": 4.41}, {"charges": "+1/0", "above_valence_band_eV": 1.06, "below_conduction_band_eV": 4.24}, {"charges": "0/-2", "above_valence_band_eV": 3.03, "below_conduction_band_eV": 2.27}]}, "structure": {"cell": {"a": 4.842, "b": 5.799, "c": 5.168, "beta": 91.31}, "sites": [["In", "2e", 0, 0.1771, 0.25], ["Ta", "2f", 0.5, 0.6732, 0.25], ["O", "4g", 0.2404, 0.1202, 0.5993], ["O", "4g", 0.2856, 0.397, 0.0633]], "relaxed_in": "r²SCAN", "starting_structure": "a measured one from the Crystallography Open Database"}, "ground_state": {"method": "r²SCAN", "program": "our DFT code", "energy_above_hull_meV_per_atom": 0, "magnetic_order": "none"}, "notes_on_the_results": {"notes": ["VASP then ran HSE06 on five of the defect's structures and on the perfect cell, with the atoms held. Those are the states that were stable in r²SCAN or might become so, and the hybrid hasn't tested any other charge. The valence-band top is the perfect cell's highest level, moved by r²SCAN's step from its k-point to the true top, and the gap of 5.3 eV is HSE06's by our DFT code. These values leave out spin–orbit coupling, which hardly changes the ground state's gap.", "As the Fermi level rises through the gap, the defect's charge goes from +2 to +1, then 0, then −2. (+2/+1) lies 0.89 eV above the valence-band top and 4.41 eV below the conduction-band bottom. (+1/0) lies 1.06 eV above the valence-band top and 4.24 eV below the conduction-band bottom. (0/−2) lies 3.03 eV above the valence-band top and 2.27 eV below the conduction-band bottom. It takes more than one electron at once (negative U), and there the charge −1 lies 0.43 eV higher.", "Counting from the valence-band top, the study from r²SCAN's energies, in the same gap, has (+2/+1) at 0.64 eV; (+1/0) at 1.25 eV; (0/−2) at 2.88 eV.", "At a charge of −2, it has 2 Ta at 2.09 to 2.12 Å, 4 O at 2.20 to 2.49 Å and 2 In at 2.26 to 2.38 Å, and one O atom has moved 0.9 Å away from it. At a charge of 0, it has 1 O at 1.51 Å. At a charge of +1, with one unpaired electron and 68% of the atoms' spin on two O, it has 1 O at 1.45 Å. At a charge of +2, it has 2 O at 1.47 to 1.52 Å.", "At a charge of +1, HSE06 leaves a force of 1.9 eV/Å, net of any in the perfect cell, on an atom, so that state might gain up to some tenths of an eV by relaxing.", "The charge +1 is stable by only 0.09 eV, which is within this method's error, so it may not be stable at all. In the study in r²SCAN, the last hole at a charge of +2 is bound hardly more deeply, if at all, than one that traps itself in the perfect crystal, which gains 0.60 eV with its self-interaction avoided. So it may belong or pass to the host, and that charge may not be stable. In such a compound of Ta, HSE06's gap may be too wide as well as too narrow, and the levels' depths err with it."]}, "run_times": {"this_property": ["Our DFT code, r²SCAN single point (12 atoms, 72 k-points): 6 s on 4 vCPUs (AMD EPYC 9R45).", "Our DFT code, HSE06 single point with band energies (12 atoms, 36 k-points, bands at 8 k-points): 49 s on 16 vCPUs (AMD EPYC).", "Our DFT code, r²SCAN single point with band energies (12 atoms, 128 k-points, bands at 4 k-points): 11 s on 4 vCPUs (AMD EPYC).", "Our DFT code, r²SCAN DFPT Γ-point phonons, permittivity and Born charges with their ground state (12 atoms, 72 k-points, further k-points of its own for the field's response): 18 s on 16 vCPUs (AMD EPYC).", "pydefect, finite-size charge corrections, 19 runs: 2 to 4 s each on 4 vCPUs (AMD EPYC), summing to 47 s.", "Its runs, timed or not, include those on the perfect crystal, and the semilocal search for the defect's structures."]}}